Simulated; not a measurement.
{"formula": "Nb3Ga", "space_group": "Pm-3n", "property": "orbital make-up of the electronic states", "method": {"name": "r²SCAN, with Löwdin's projections of the states", "program": "our DFT code", "known_error": "In our tests on 61 crystals, our DFT code and VASP agreed within 0.05 eV on a centre and 1 point on a share nine times in ten, but another choice of orbitals often changes a share by 10 to 60% of itself, and typically moves a centre by 0.1 eV, or by 0.3 for an early metal's d and 0.7 for a metal's p."}, "notes": ["Our DFT code projects the states on free atoms' orbitals, made orthogonal by Löwdin's method, and our own script averages over energy, so counts and shares are approximate.", "A shell's centre is the mean energy of the middle 80% of its filled states, over all its element's atoms, and its marks are the means around their 10% and 90% points. Its count includes its share of the bonds, so a formally empty shell has one too.", "Energies are from the Fermi level, and states are counted down to −17 eV. A shell may have gaps between its marks, so its centre is a mean and needn't be a level. Weight in a distant band can pull a mark far out, and the centre too.", "Densities of states are of both spins, and are converged to about 5%, except beside narrow peaks and in dips. Those at the Fermi level are averaged over about 0.1 eV, so beside a steep edge they take in its tail.", "The rest of the states lies in shells that aren't named, such as most elements' outer s, or in no orbital, as between the atoms. Most metals' empty p shells aren't projected on, so their neighbours' counts and shares take in part of that weight."], "structure": {"cell": {"a": 5.164}, "sites": [["Nb", "6c", 0.25, 0, 0.5], ["Ga", "2a", 0, 0, 0]], "relaxed_in": "r²SCAN", "starting_structure": "a measured one from the Crystallography Open Database"}, "values": {"filled_shells": {"Nb 4d": {"electrons_per_atom": 4.2, "centre_eV": -1.91, "lower_mark_eV": -4.1, "upper_mark_eV": -0.3}, "Ga 4s": {"electrons_per_atom": 1.0, "centre_eV": -7.09, "lower_mark_eV": -7.8, "upper_mark_eV": -4.1}, "Ga 4p": {"electrons_per_atom": 2.3, "centre_eV": -2.7, "lower_mark_eV": -4.3, "upper_mark_eV": -0.8}}, "states_at_the_fermi_level_per_eV_per_atom": 1.55, "mean_states_per_eV_per_atom_in_ranges_from_the_fermi_level": {"−1.5 to 0 eV": 0.89, "−0.3 to 0 eV": 1.05, "0 to 0.3 eV": 1.55, "0 to 1.5 eV": 0.59}, "shares_at_the_fermi_level_percent": {"Nb 4d": 83, "Ga 4p": 8, "Ga 4s": 1, "the rest": 8}, "states_at_the_fermi_level_per_eV_per_atom_of_its_element": {"Nb 4d": 1.72, "Ga 4s": 0.048, "Ga 4p": 0.49}}, "ground_state": {"method": "r²SCAN", "program": "our DFT code", "energy_above_hull_meV_per_atom": 45, "magnetic_order": "none"}, "notes_on_the_results": {"notes": ["Within 1.5 eV of the Fermi level the density of states, per eV and atom and averaged over about 0.1 eV, is highest (1.81) at +0.10 eV. It stays above half of that from −0.62 to +0.28 eV. Within 1.5 eV of the Fermi level it is lowest (0.24) at +0.60 eV."]}, "run_times": {"this_property": ["Our DFT code, r²SCAN single point with density of states (8 atoms, 7×7×7 k-mesh, 13×13×13 k-mesh for the density of states): 21 s on 4 vCPUs (Intel Xeon)."]}}